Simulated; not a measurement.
{"formula": "HgAtF", "space_group": "P-1", "property": "refractive index and optical absorption", "method": {"name": "r²SCAN+rVV10 by independent particles, moved to HSE06's gap, without excitons, local fields, phonons or spin–orbit coupling", "program": "dft", "known_error": "In our test on PbTe, whose gap spin–orbit coupling nearly closes, this method falsely made it a solar cell of 28% efficiency."}, "notes": ["Local fields would lower the index and the absorption most for light polarised perpendicular to its layers. In our tests on four layered semiconductors, that index less the one within the layers was 0.2 to 0.6 too high, so a large birefringence may be half the real one, and a small one many times too small or of the wrong sign. If p, d or f levels of Hg and At form a band edge, spin–orbit coupling mixes them, which can brighten a weak or forbidden transition, though not one that parity forbids, and can shrink the spread between polarisations.", "The onsets share the error of HSE06's gap. We have no test against measurement on compounds of Po or At, and in our tests on 56 of Tl, Pb or Bi, HSE06 without spin–orbit coupling missed the measured gap by 0.5 eV on average, and was usually too wide.", "The remaining notes are on the crystal's structure and ground state.", "Nearly all the compounds of At from which the hull is built are copies of like elements' compounds, so a missing competing phase is likelier than usual.", "Spin–orbit coupling, left out unless a result names it, is strong in At. In our r²SCAN tests it raised four astatides' formation energies by 0.2 eV per At atom, lowered KAtF₄'s by as much, and narrowed the astatides' gaps by up to 0.9 eV.", "The ground state's two gaps alone don't show whether spin–orbit coupling has inverted the bands.", "With spin–orbit coupling a gap in r²SCAN+rVV10 is usually too narrow, unless the bands are inverted, so it needn't be nearer the real one than the gap without."], "caution": "Some of these results are doubtful; see the notes after them.", "structure": {"cell": {"a": 4.374, "b": 4.321, "c": 9.349, "alpha": 89.63, "beta": 81.46, "gamma": 89.75}, "sites": [["Hg", "2i", 0.2168, 0.2513, 0.357], ["At", "2i", 0.2652, 0.7525, 0.8477], ["F", "2i", 0.2033, 0.749, 0.4742]], "relaxed_in": "r²SCAN+rVV10", "starting_structure": "a guess, made by putting other elements into another crystal's structure, with its cell estimated from like compounds, by learned potentials and a fit to DFT's volumes"}, "values": {"refractive_index_at_long_wavelengths": 2.35, "electronic_permittivity": 5.54, "refractive_index_at_589_nm": 2.59, "refractive_index_at_589_nm_by_polarisation": {"along b": 1.99, "at 12° from c": 2.53, "at 20° from a": 3.12}, "birefringence_at_long_wavelengths": 0.7, "birefringence_at_589_nm": 1.128, "abbe_number": null, "onset_of_direct_absorption_at_1_per_μm_eV": 1.53, "onset_above_band_gap_eV": 0.25, "onset_of_direct_absorption_at_10_per_μm_eV": 2.54, "direct_absorption_at_589_nm_per_μm": 6.1, "efficiency_of_an_ideal_solar_cell_0.5_μm_thick_by_direct_absorption_percent": 26.7}, "ground_state": {"method": "r²SCAN+rVV10", "program": "dft", "energy_above_hull_meV_per_atom": 21, "magnetic_order": "none"}, "notes_on_the_results": {"notes": ["Spin–orbit coupling takes much of HSE06's gap, so this spectrum, which lacks it, may be far from the real one.", "Every transition is moved up by 0.56 eV, which makes the least direct gap 1.37 eV, as in HSE06. The band gap in HSE06 is 1.29 eV, and without phonons nothing is absorbed between the two.", "The transition across r²SCAN+rVV10's least direct gap, at Γ, is weak: its Kane energy 2|p|²/m is 0.79 eV, as a mean over polarisations. The first transition at that point whose mean Kane energy is 1 eV or more lies 0.26 eV higher.", "Some polarisation reaches 1 per μm at 1.38 eV, and at 2.10 eV all of them do, a spread of 0.72 eV. The first polarisation lies along b and the last nearly perpendicular to the ab plane, 89° apart.", "Up to 8 eV, the mean ε₂, smoothed by 0.1 eV, has peaks of 4.8 at 4.0 eV, 5.2 at 6.4 eV and 5.7 at 7.6 eV.", "Light of 589 nm lies above the direct gap, so the index there is the real part of a complex one, which we haven't tested and which can change fast with the wavelength. The mean index rises by 0.0769 from 656 to 486 nm, for an Abbe number of 20.6, which doesn't count, since the crystal absorbs at or near those wavelengths.", "Sunlight (AM1.5G) offers 36.1 mA/cm² above the band gap of 1.29 eV, of which a film 500 nm thick on a mirror, with no reflection at its front, absorbs 29.4 by direct transitions. With only the radiative loss of a perfect absorber with that gap, a film's efficiency would be 26.7%.", "Spin–orbit coupling, which is left out, narrows the least direct gap by 0.63 eV, and may move the onsets by as much. The absorption at 589 nm could then be much stronger. A solar cell's efficiency could be far from this one.", "Spin–orbit coupling may invert these bands, which would make this spectrum's edge false.", "The remaining notes are on the crystal's structure and ground state.", "The crystal's structure is within 0.1 Å of space group P2_1/m.", "At its size, the gap in r²SCAN+rVV10 is typically 20 to 40% too narrow, by our tests, and can be under half the real one."]}, "run_times": {"this_property": ["HSE06 single point with band energies (6 atoms, 96 k-points, bands at 3 k-points): 36 s on 16 vCPUs (Intel Xeon).", "r²SCAN+rVV10 single point with independent-particle optics, 2 runs (6 atoms, 192 k-points): 38 s (1 k-point for the optics, 11 empty bands) and 20 min (32 empty bands, k·p interpolation between the k-points) on 4 vCPUs (Intel Xeon).", "Together these used 93 vCPU-minutes."]}}